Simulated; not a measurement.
{"formula": "C10H20I2Si2", "space_group": "P-1", "property": "electric field gradients and quadrupole couplings", "method": {"name": "r²SCAN+rVV10", "program": "dft", "known_error": "In our tests on 74 crystals, 83 quadrupole couplings of various elements lay typically 10% from the measured ones, and within 25% four times in five, though small ones can be far off."}, "notes": ["The gradients are for atoms at rest. Vzz is the tensor's principal value of largest size. A coupling is the size of eQVzz/h, for the isotope's tabulated quadrupole moment Q (Stone, IAEA, INDC(NDS)-0833, 2021). A site's number counts its element's sites in the structure's order.", "Spin–orbit coupling is left out, which can move the gradients at and beside I. In our tests it moved some heavy elements' by next to nothing, and Bi's in Bi₂Se₃ by over half.", "Our tests had no ²H. Where water or a CH₃, NH₃ or NH₄ group turns, a measured coupling is an average, and can be far smaller.", "The remaining notes are on the crystal's structure and ground state.", "In a crystal of molecules, the gap in r²SCAN+rVV10 was typically 35 to 45% narrower than by G₀W₀ in our tests."], "values": {"sites": {"Si1": {"Vzz_1e21_V_per_m2": 2.29, "asymmetry": 0.14}, "Si2": {"Vzz_1e21_V_per_m2": 2.19, "asymmetry": 0.1}, "C1": {"Vzz_1e21_V_per_m2": 2.81, "asymmetry": 0.29}, "C2": {"Vzz_1e21_V_per_m2": -1.03, "asymmetry": 0.2}, "C3": {"Vzz_1e21_V_per_m2": -4.17, "asymmetry": 0.33}, "C4": {"Vzz_1e21_V_per_m2": -0.99, "asymmetry": 0.34}, "C5": {"Vzz_1e21_V_per_m2": -1.03, "asymmetry": 0.08}, "C6": {"Vzz_1e21_V_per_m2": -1.01, "asymmetry": 0.1}, "C7": {"Vzz_1e21_V_per_m2": -4.28, "asymmetry": 0.38}, "C8": {"Vzz_1e21_V_per_m2": -1.03, "asymmetry": 0.17}, "C9": {"Vzz_1e21_V_per_m2": -0.95, "asymmetry": 0.15}, "C10": {"Vzz_1e21_V_per_m2": 2.69, "asymmetry": 0.33}, "H1": {"Vzz_1e21_V_per_m2": 2.88, "asymmetry": 0.03, "isotope": "2H", "quadrupole_coupling_size_MHz": 0.199, "highest_NQR_line_MHz": 0.15}, "H2": {"Vzz_1e21_V_per_m2": 2.85, "asymmetry": 0.02, "isotope": "2H", "quadrupole_coupling_size_MHz": 0.197, "highest_NQR_line_MHz": 0.149}, "H3": {"Vzz_1e21_V_per_m2": 2.84, "asymmetry": 0.02, "isotope": "2H", "quadrupole_coupling_size_MHz": 0.196, "highest_NQR_line_MHz": 0.148}, "H4": {"Vzz_1e21_V_per_m2": 2.86, "asymmetry": 0.02, "isotope": "2H", "quadrupole_coupling_size_MHz": 0.198, "highest_NQR_line_MHz": 0.15}, "H5": {"Vzz_1e21_V_per_m2": 2.86, "asymmetry": 0.03, "isotope": "2H", "quadrupole_coupling_size_MHz": 0.198, "highest_NQR_line_MHz": 0.15}, "H6": {"Vzz_1e21_V_per_m2": 2.75, "asymmetry": 0.08, "isotope": "2H", "quadrupole_coupling_size_MHz": 0.19, "highest_NQR_line_MHz": 0.146}, "H7": {"Vzz_1e21_V_per_m2": 2.88, "asymmetry": 0.02, "isotope": "2H", "quadrupole_coupling_size_MHz": 0.199, "highest_NQR_line_MHz": 0.15}, "H8": {"Vzz_1e21_V_per_m2": 2.87, "asymmetry": 0.03, "isotope": "2H", "quadrupole_coupling_size_MHz": 0.199, "highest_NQR_line_MHz": 0.15}, "H9": {"Vzz_1e21_V_per_m2": 2.86, "asymmetry": 0.03, "isotope": "2H", "quadrupole_coupling_size_MHz": 0.198, "highest_NQR_line_MHz": 0.149}, "H10": {"Vzz_1e21_V_per_m2": 2.84, "asymmetry": 0.03, "isotope": "2H", "quadrupole_coupling_size_MHz": 0.196, "highest_NQR_line_MHz": 0.149}, "H11": {"Vzz_1e21_V_per_m2": 2.84, "asymmetry": 0.03, "isotope": "2H", "quadrupole_coupling_size_MHz": 0.196, "highest_NQR_line_MHz": 0.149}, "H12": {"Vzz_1e21_V_per_m2": 2.84, "asymmetry": 0.03, "isotope": "2H", "quadrupole_coupling_size_MHz": 0.196, "highest_NQR_line_MHz": 0.149}, "H13": {"Vzz_1e21_V_per_m2": 2.88, "asymmetry": 0.02, "isotope": "2H", "quadrupole_coupling_size_MHz": 0.199, "highest_NQR_line_MHz": 0.151}, "H14": {"Vzz_1e21_V_per_m2": 2.86, "asymmetry": 0.03, "isotope": "2H", "quadrupole_coupling_size_MHz": 0.198, "highest_NQR_line_MHz": 0.15}, "H15": {"Vzz_1e21_V_per_m2": 2.86, "asymmetry": 0.02, "isotope": "2H", "quadrupole_coupling_size_MHz": 0.197, "highest_NQR_line_MHz": 0.149}, "H16": {"Vzz_1e21_V_per_m2": 2.85, "asymmetry": 0.03, "isotope": "2H", "quadrupole_coupling_size_MHz": 0.197, "highest_NQR_line_MHz": 0.149}, "H17": {"Vzz_1e21_V_per_m2": 2.83, "asymmetry": 0.03, "isotope": "2H", "quadrupole_coupling_size_MHz": 0.195, "highest_NQR_line_MHz": 0.148}, "H18": {"Vzz_1e21_V_per_m2": 2.86, "asymmetry": 0.03, "isotope": "2H", "quadrupole_coupling_size_MHz": 0.198, "highest_NQR_line_MHz": 0.15}, "H19": {"Vzz_1e21_V_per_m2": 2.77, "asymmetry": 0.08, "isotope": "2H", "quadrupole_coupling_size_MHz": 0.191, "highest_NQR_line_MHz": 0.147}, "H20": {"Vzz_1e21_V_per_m2": 2.88, "asymmetry": 0.03, "isotope": "2H", "quadrupole_coupling_size_MHz": 0.199, "highest_NQR_line_MHz": 0.15}, "I1": {"Vzz_1e21_V_per_m2": 98.5, "asymmetry": 0.08, "Vzz_axis": "towards a neighbouring C", "isotope": "127I", "quadrupole_coupling_size_MHz": 1639, "highest_NQR_line_MHz": 491}, "I2": {"Vzz_1e21_V_per_m2": 100, "asymmetry": 0.12, "Vzz_axis": "towards a neighbouring C", "isotope": "127I", "quadrupole_coupling_size_MHz": 1665, "highest_NQR_line_MHz": 498}}}, "structure": {"cell": {"a": 6.25, "b": 11.264, "c": 11.465, "alpha": 102.39, "beta": 90.62, "gamma": 91.29}, "sites": [["Si", "2i", 0.036, 0.1329, 0.3092], ["Si", "2i", 0.2551, 0.632, 0.2745], ["C", "2i", 0.0156, 0.9833, 0.9367], ["C", "2i", 0.04, 0.3823, 0.7048], ["C", "2i", 0.107, 0.0907, 0.147], ["C", "2i", 0.0977, 0.7168, 0.6598], ["C", "2i", 0.1533, 0.9891, 0.6637], ["C", "2i", 0.28, 0.1459, 0.407], ["C", "2i", 0.3161, 0.5906, 0.1115], ["C", "2i", 0.3501, 0.793, 0.33], ["C", "2i", 0.3979, 0.5254, 0.3512], ["C", "2i", 0.4709, 0.5162, 0.0616], ["H", "2i", -0.012, 0.6436, 0.6715], ["H", "2i", 0.0758, 0.3704, 0.6099], ["H", "2i", 0.0999, 0.4724, 0.7504], ["H", "2i", 0.084, 0.079, 0.69], ["H", "2i", 0.1284, 0.3153, 0.7408], ["H", "2i", 0.1582, 0.0227, 0.9044], ["H", "2i", 0.1516, 0.6957, 0.5673], ["H", "2i", 0.1931, 0.9748, 0.5692], ["H", "2i", 0.2329, 0.1702, 0.5005], ["H", "2i", 0.2373, 0.7171, 0.718], ["H", "2i", 0.303, 0.9899, 0.7141], ["H", "2i", 0.2766, 0.852, 0.2773], ["H", "2i", 0.3112, 0.8267, 0.4238], ["H", "2i", 0.3667, 0.0611, 0.3946], ["H", "2i", 0.3453, 0.5368, 0.4435], ["H", "2i", 0.3908, 0.217, 0.391], ["H", "2i", 0.3658, 0.4308, 0.3062], ["H", "2i", 0.4292, 0.4585, 0.6465], ["H", "2i", 0.4365, 0.5252, 0.8772], ["H", "2i", 0.4766, 0.1986, 0.6781], ["I", "2i", 0.1179, 0.6786, 0.0063], ["I", "2i", 0.3911, 0.1741, 0.0975]], "relaxed_in": "r²SCAN+rVV10", "starting_structure": "a measured one from the Crystallography Open Database"}, "ground_state": {"method": "r²SCAN+rVV10", "program": "dft", "energy_above_hull_meV_per_atom": 131, "magnetic_order": "none"}, "notes_on_the_results": {"notes": ["By Löwdin's projections, I1's p orbital along the axis of Vzz holds 1.15 electrons, and the two across it 1.92 each on average; I2's p orbital along the axis of Vzz holds 1.15 electrons, and the two across it 1.93 each on average. These counts move charge from anions to cations, so they compare only between sites with like neighbours, and to about 0.03 electron. In our tests such counts followed large changes of a gradient, but not always those of about 10%.", "The remaining notes are on the crystal's structure and ground state.", "Its volume ends 5% smaller than in the measured structure from which it began. The calculation leaves out thermal and zero-point expansion."]}, "run_times": {"this_property": ["r²SCAN+rVV10 single point with electric field gradients (68 atoms, 54 k-points): 32 s on 16 vCPUs (AMD EPYC).", "r²SCAN+rVV10 single point (68 atoms, 54 k-points): 54 s on 16 vCPUs (AMD EPYC).", "Together these used 23 vCPU-minutes."]}}